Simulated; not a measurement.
{"material": "Al on AlSb(001)", "family": "semiconductors under one contact", "design": {"semiconductor": "AlSb", "face": "(001)", "contact": "Al"}, "name": "Al on AlSb(001)", "semiconductor": "AlSb", "semiconductor_face": "(001)", "contact": "Al", "contact_structure": "fcc", "contact_space_group": "Fm-3m", "spin": "none, so any magnetic order is left out", "terminating_element": null, "segregated_element": null, "method": "Periodic cells of alternating semiconductor and contact, each with two interfaces and its own orientation of the contact, which takes the strain. The learned potential PET-MAD chose each cell's endings and arrangement. Our DFT code then relaxed all but the semiconductor's middle in r²SCAN (PAW, 480 eV). A barrier joins r²SCAN's Fermi level to the bulk's HSE06 band edges through the electrostatic potential in that middle, with spin–orbit coupling in the valence edge. It and the interface energy are means of the cell's two interfaces. The interface energy is against the bulk semiconductor and the strained contact, whose strain energy is the learned potential's, at the chemical potentials given, and against the pure element for any added atoms. A relaxation has settled once its forces are under 0.12 eV/Å and the next step promises under 0.03 eV, or once they are under 0.35 eV/Å and two steps have gained under 0.03 eV.", "check_against_measurements": {"summary": "The calculated electron barriers were compared with 84 published values, for cleanly laid metals and a few silicides on 16 semiconductors, and their difference between two semiconductors under one contact was 0.42 eV off (root mean square), or 0.38 eV without two partly finished cases. Diamond, SiC, GaN and ZnO were then set aside, as their barriers had been 0.6 to 1.2 eV off in separate checks of changing the contact, and on the other eleven it was 0.30 eV off, against 0.58 eV for predicting none, with barriers that were 0.16 eV too low on average, and nearly 0.4 eV on ZnS, ZnTe and CdTe. The difference between two contacts on one III–V crystal was worse than predicting none, and so was that between two nitrides or other such compounds on Si or Ge. On Ge, counting a later comparison, six of the seven contacts that were calculated under 0.35 eV measure 0.49 to 0.60. The ordered alloys, InAs, GaSb, AlSb, AlP, BP, BAs, BeTe, CdSe, the polar faces of CdS, compound contacts on any of these but Si and Ge, hole barriers, interface energies and the effect of changing the face are unchecked.", "properties": {"electron barrier": {"bar": "missed, with an error in a change of 0.42 eV, against a bar of 0.40 and 1.50 for predicting no change, once two partly finished cases are counted", "least_change_taken_as_resolved": "0.45 eV"}}, "failed": {"a barrier's change between two contacts on one III–V crystal": "an error in a change of 0.22 eV, against a bar of 0.40 and 0.17 for predicting no change", "a barrier's change between two nitrides or other such compounds on Si or Ge": "an error in a change of 0.36 eV, against a bar of 0.40 and 0.26 for predicting no change"}}, "notes": ["every interface is clean and at 0 K; the search lets the outer 3 to 4 Å of each crystal mix, which for a reactive metal can take up most or all of the contact, as that may be only 11 Å thick", "the search is short and can miss the lowest arrangement, and the barriers have no image lowering or band bending", "the k-mesh is shifted to leave out the zone's centre, so states at a band's very edge aren't sampled; a negative barrier means that the Fermi level lies in the band, and its size is rough", "VASP supplied the band edges' small steps from the k-mesh to the true extrema, and the spin–orbit shift"], "electron_barrier_eV": 0.95, "hole_barrier_eV": 0.62, "hse06_band_gap_eV": 1.57, "interface_energy_J_per_m2": 1.03, "values_are": "means over the cells", "cells_without_a_result": 0, "barrier_standard_error_eV": 0.08, "barrier_standard_error_is": "from the 0.14 eV by which such a contact's cells usually scatter", "chemical_potentials_against_the_elements_eV": {"Al": 0.0, "Sb": -0.54}, "cells": [{"contact_face": "(100)", "contact_strains_percent": [-2.1, -2.1], "area_angstrom2": 38.2, "formula": "Al45Sb18", "electron_barrier_eV": 1.05, "hole_barrier_eV": 0.52, "interface_energy_J_per_m2": 1.02, "k_mesh": [4, 4, 1], "largest_force_eV_per_angstrom": 0.03, "relaxation_settled": true, "thickest_mixed_layer_angstrom": 0.0, "contact_atoms": 29, "contact_atoms_over_3.6_angstrom_from_the_semiconductors": 20, "structure_from_the_learned_potential": {"lattice_angstrom": [[4.37, 4.37, 0.0], [-4.37, 4.37, 0.0], [-0.925, 1.781, 40.029]], "species": ["Al", "Al", "Al", "Al", "Al", "Al", "Al", "Sb", "Sb", "Al", "Al", "Sb", "Sb", "Al", "Al", "Sb", "Sb", "Al", "Al", "Sb", "Sb", "Al", "Al", "Sb", "Sb", "Al", "Al", "Sb", "Sb", "Al", "Al", "Sb", "Sb", "Al", "Al", "Sb", "Sb", "Al", "Al", "Sb", "Sb", "Al", "Al", "Al", "Al", "Al", "Al", "Al", "Al", "Al", "Al", "Al", "Al", "Al", "Al", "Al", "Al", "Al", "Al", "Al", "Al", "Al", "Al"], "cartesian_positions_angstrom": [[1.815, 2.992, -16.708], [-0.862, 3.914, -16.709], [-1.801, 1.357, -16.703], [0.002, 6.542, -16.539], [0.874, 0.431, -16.709], [3.616, 4.319, -14.599], [0.774, 4.426, -14.612], [-0.001, 6.554, -13.106], [-0.003, 2.194, -13.188], [-2.226, 6.466, -11.596], [-2.151, 2.278, -11.598], [2.186, 4.373, -10.134], [-2.188, 4.371, -9.966], [4.322, 4.37, -8.498], [0.044, 4.374, -8.501], [0.001, 2.187, -6.957], [0.001, 6.555, -6.955], [-2.185, 2.185, -5.408], [2.185, 2.185, -5.408], [-2.185, 4.37, -3.863], [2.185, 4.37, -3.863], [0.0, 0.0, -2.318], [0.0, 4.37, -2.318], [0.0, 2.185, -0.772], [0.0, 6.555, -0.772], [2.185, 6.555, 0.772], [2.185, 2.185, 0.772], [-2.185, 4.37, 2.318], [2.185, 4.37, 2.318], [0.0, 0.0, 3.863], [0.0, 4.37, 3.863], [0.0, 2.185, 5.408], [0.0, 6.555, 5.408], [-2.185, 2.136, 6.952], [2.182, 2.232, 6.951], [-2.187, 4.37, 8.418], [2.186, 4.368, 8.585], [-0.093, 4.409, 10.045], [-4.281, 4.331, 10.05], [-0.002, 6.552, 11.643], [-0.009, 2.188, 11.554], [2.12, 2.94, 13.052], [2.236, 5.792, 13.07], [1.69, 7.43, 15.158], [-0.042, 2.206, 14.996], [3.506, 4.009, 15.146], [0.774, 4.764, 15.158], [-1.785, 5.699, 15.165], [-0.044, 6.576, 17.179], [-0.932, 3.913, 17.186], [2.571, 5.693, 17.179], [1.711, 3.084, 17.168], [0.836, 0.494, 17.181], [-1.797, 5.691, 19.241], [1.71, 7.448, 19.258], [0.824, 4.839, 19.239], [-0.038, 2.205, 19.222], [3.446, 3.942, 19.241], [0.789, 0.468, 21.296], [-0.042, 6.572, 21.309], [-0.92, 3.953, 21.313], [2.573, 5.706, 21.3], [1.737, 3.073, 21.284]]}, "structure_relaxed_in_r2scan": {"lattice_angstrom": [[4.37, 4.37, 0.0], [-4.37, 4.37, 0.0], [-0.709, 1.831, 40.135]], "species": ["Al", "Al", "Al", "Al", "Al", "Al", "Al", "Sb", "Sb", "Al", "Al", "Sb", "Sb", "Al", "Al", "Sb", "Sb", "Al", "Al", "Sb", "Sb", "Al", "Al", "Sb", "Sb", "Al", "Al", "Sb", "Sb", "Al", "Al", "Sb", "Sb", "Al", "Al", "Sb", "Sb", "Al", "Al", "Sb", "Sb", "Al", "Al", "Al", "Al", "Al", "Al", "Al", "Al", "Al", "Al", "Al", "Al", "Al", "Al", "Al", "Al", "Al", "Al", "Al", "Al", "Al", "Al"], "cartesian_positions_angstrom": [[1.736, 2.952, -16.647], [-0.918, 3.87, -16.58], [-1.894, 1.364, -16.615], [-0.11, 6.494, -16.404], [0.776, 0.374, -16.645], [3.541, 4.316, -14.484], [0.828, 4.429, -14.49], [0.009, 6.562, -13.043], [0.023, 2.189, -13.137], [-2.209, 6.479, -11.54], [-2.13, 2.271, -11.549], [2.197, 4.375, -10.084], [-2.175, 4.371, -9.939], [4.343, 4.369, -8.477], [0.045, 4.376, -8.478], [0.002, 2.188, -6.944], [0.002, 6.557, -6.94], [-2.185, 2.185, -5.408], [2.185, 2.185, -5.408], [-2.185, 4.37, -3.863], [2.185, 4.37, -3.863], [0.0, 0.0, -2.318], [0.0, 4.37, -2.318], [0.0, 2.185, -0.772], [0.0, 6.555, -0.772], [2.185, 6.555, 0.772], [2.185, 2.185, 0.772], [-2.185, 4.37, 2.318], [2.185, 4.37, 2.318], [0.0, 0.0, 3.863], [0.0, 4.37, 3.863], [0.0, 2.185, 5.408], [0.0, 6.555, 5.408], [-2.188, 2.147, 6.942], [2.179, 2.216, 6.946], [-2.21, 4.364, 8.412], [2.154, 4.369, 8.55], [-0.112, 4.405, 10.024], [-4.326, 4.327, 10.01], [-0.052, 6.557, 11.601], [-0.026, 2.175, 11.522], [2.102, 3.057, 12.95], [2.182, 5.761, 12.939], [1.782, 7.412, 15.104], [0.02, 2.197, 14.783], [3.578, 4.015, 15.125], [0.802, 4.77, 15.107], [-1.75, 5.736, 15.079], [0.021, 6.586, 17.222], [-0.852, 3.938, 17.218], [2.647, 5.698, 17.197], [1.763, 3.088, 17.187], [0.897, 0.486, 17.222], [-1.711, 5.708, 19.308], [1.78, 7.46, 19.321], [0.907, 4.83, 19.294], [0.032, 2.218, 19.273], [3.531, 3.959, 19.309], [0.913, 0.47, 21.381], [0.048, 6.606, 21.426], [-0.821, 3.967, 21.406], [2.675, 5.707, 21.387], [1.816, 3.09, 21.361]]}}, {"contact_face": "(100)", "contact_strains_percent": [3.2, 3.2], "area_angstrom2": 76.4, "formula": "Al101Sb32", "electron_barrier_eV": 0.93, "hole_barrier_eV": 0.64, "interface_energy_J_per_m2": 0.96, "rough_electron_barriers_at_the_semiconductors_upper_and_lower_faces_from_the_field_in_its_middle_eV": [1.04, 0.82], "k_mesh": [4, 4, 1], "largest_force_eV_per_angstrom": 0.092, "relaxation_settled": true, "thickest_mixed_layer_angstrom": 0.0, "contact_atoms": 63, "contact_atoms_over_3.6_angstrom_from_the_semiconductors": 45, "structure_from_the_learned_potential": {"lattice_angstrom": [[8.74, 0.0, 0.0], [0.0, 8.74, 0.0], [2.202, -3.632, 40.53]], "species": ["Al", "Al", "Al", "Al", "Al", "Al", "Al", "Al", "Al", "Al", "Al", "Al", "Al", "Al", "Al", "Al", "Al", "Al", "Al", "Al", "Al", "Al", "Al", "Al", "Sb", "Sb", "Sb", "Sb", "Al", "Al", "Al", "Al", "Sb", "Sb", "Sb", "Sb", "Al", "Al", "Al", "Al", "Sb", "Sb", "Sb", "Sb", "Al", "Al", "Al", "Al", "Sb", "Sb", "Sb", "Sb", "Al", "Al", "Al", "Al", "Sb", "Sb", "Sb", "Sb", "Al", "Al", "Al", "Al", "Sb", "Sb", "Sb", "Sb", "Al", "Al", "Al", "Al", "Sb", "Sb", "Sb", "Sb", "Al", "Al", "Al", "Al", "Sb", "Sb", "Sb", "Sb", "Al", "Al", "Al", "Al", "Al", "Al", "Al", "Al", "Al", "Al", "Al", "Al", "Al", "Al", "Al", "Al", "Al", "Al", "Al", "Al", "Al", "Al", "Al", "Al", "Al", "Al", "Al", "Al", "Al", "Al", "Al", "Al", "Al", "Al", "Al", "Al", "Al", "Al", "Al", "Al", "Al", "Al", "Al", "Al", "Al", "Al", "Al", "Al", "Al"], "cartesian_positions_angstrom": [[7.287, 3.666, -15.702], [1.466, 3.667, -15.701], [7.287, 0.702, -15.7], [1.466, 0.702, -15.699], [4.375, 0.709, -15.678], [4.374, 3.659, -15.68], [7.3, 6.557, -15.675], [1.448, 6.557, -15.673], [4.374, 6.559, -15.59], [5.912, 2.186, -13.836], [2.838, 2.187, -13.831], [8.745, 2.189, -13.77], [8.746, 5.048, -13.743], [8.746, 8.068, -13.738], [5.843, 5.118, -13.685], [2.913, 5.119, -13.679], [2.912, 7.996, -13.676], [5.842, 7.995, -13.676], [4.384, 3.531, -11.933], [4.377, 0.851, -11.933], [1.425, 6.559, -11.782], [7.323, 6.552, -11.781], [7.299, 2.184, -11.49], [1.442, 2.187, -11.489], [6.598, 4.439, -10.108], [2.138, 4.444, -10.113], [2.142, 8.678, -10.113], [6.603, 8.671, -10.11], [4.366, 4.381, -8.552], [4.37, 8.728, -8.552], [8.74, 4.372, -8.454], [0.002, 0.003, -8.454], [4.37, 6.555, -6.982], [4.371, 2.184, -7.008], [0.001, 6.558, -6.934], [0.001, 2.188, -6.937], [6.555, 2.185, -5.408], [6.555, 6.555, -5.408], [2.185, 2.185, -5.408], [2.185, 6.555, -5.408], [6.555, 4.37, -3.863], [6.555, 0.0, -3.863], [2.185, 4.37, -3.863], [2.185, 0.0, -3.863], [0.0, 0.0, -2.318], [0.0, 4.37, -2.318], [4.37, 0.0, -2.318], [4.37, 4.37, -2.318], [0.0, 2.185, -0.772], [0.0, 6.555, -0.772], [4.37, 2.185, -0.772], [4.37, 6.555, -0.772], [2.185, 6.555, 0.772], [2.185, 2.185, 0.772], [6.555, 6.555, 0.772], [6.555, 2.185, 0.772], [2.185, 0.0, 2.318], [2.185, 4.37, 2.318], [6.555, 0.0, 2.318], [6.555, 4.37, 2.318], [4.37, 4.37, 3.863], [4.37, 0.0, 3.863], [0.0, 4.37, 3.863], [0.0, 0.0, 3.863], [4.37, 6.555, 5.408], [4.37, 2.185, 5.408], [0.0, 6.555, 5.408], [0.0, 2.185, 5.408], [6.555, 2.151, 6.941], [6.554, 6.587, 6.941], [2.184, 2.161, 6.96], [2.184, 6.576, 6.958], [6.558, 4.369, 8.405], [2.185, 4.369, 8.462], [6.557, -0.002, 8.561], [2.186, 8.738, 8.584], [4.399, 4.366, 9.945], [8.711, 4.369, 9.95], [4.383, 8.738, 10.145], [8.729, 8.738, 10.146], [4.422, 6.466, 11.602], [4.426, 2.267, 11.603], [8.69, 2.266, 11.606], [8.688, 6.47, 11.609], [2.189, 2.895, 12.953], [2.187, 5.838, 12.951], [6.556, 2.878, 13.227], [6.552, 5.85, 13.225], [7.989, 7.317, 15.114], [5.156, 7.314, 15.122], [7.987, 1.425, 15.126], [5.154, 1.427, 15.134], [8.046, 4.37, 15.172], [5.098, 4.367, 15.184], [2.198, 7.31, 15.171], [2.197, 1.431, 15.178], [2.201, 4.368, 15.207], [0.74, 5.867, 17.077], [0.739, 2.887, 17.08], [3.663, 5.868, 17.079], [3.664, 2.885, 17.082], [6.575, 0.001, 17.094], [3.667, 0.003, 17.091], [0.737, 0.003, 17.092], [6.575, 5.839, 17.088], [6.575, 2.917, 17.092], [5.122, 1.458, 19.033], [5.12, 7.291, 19.038], [5.122, 4.38, 19.018], [2.204, 1.45, 19.029], [2.203, 7.299, 19.041], [2.204, 4.38, 18.998], [8.028, 1.458, 19.035], [8.028, 7.291, 19.039], [8.027, 4.38, 19.019], [3.665, 0.009, 20.984], [3.662, 5.83, 20.972], [3.663, 2.923, 20.95], [0.743, 0.009, 20.986], [0.746, 5.83, 20.973], [0.746, 2.923, 20.95], [6.574, 0.009, 20.987], [6.575, 5.83, 20.974], [6.575, 2.924, 20.961], [2.207, 7.29, 22.926], [2.206, 4.359, 22.892], [2.206, 1.486, 22.898], [8.026, 7.288, 22.916], [8.025, 4.363, 22.913], [8.024, 1.484, 22.916], [5.126, 7.288, 22.914], [5.126, 4.363, 22.912], [5.127, 1.484, 22.916]]}, "structure_relaxed_in_r2scan": {"lattice_angstrom": [[8.74, 0.0, 0.0], [0.0, 8.74, 0.0], [2.197, -3.622, 40.508]], "species": ["Al", "Al", "Al", "Al", "Al", "Al", "Al", "Al", "Al", "Al", "Al", "Al", "Al", "Al", "Al", "Al", "Al", "Al", "Al", "Al", "Al", "Al", "Al", "Al", "Sb", "Sb", "Sb", "Sb", "Al", "Al", "Al", "Al", "Sb", "Sb", "Sb", "Sb", "Al", "Al", "Al", "Al", "Sb", "Sb", "Sb", "Sb", "Al", "Al", "Al", "Al", "Sb", "Sb", "Sb", "Sb", "Al", "Al", "Al", "Al", "Sb", "Sb", "Sb", "Sb", "Al", "Al", "Al", "Al", "Sb", "Sb", "Sb", "Sb", "Al", "Al", "Al", "Al", "Sb", "Sb", "Sb", "Sb", "Al", "Al", "Al", "Al", "Sb", "Sb", "Sb", "Sb", "Al", "Al", "Al", "Al", "Al", "Al", "Al", "Al", "Al", "Al", "Al", "Al", "Al", "Al", "Al", "Al", "Al", "Al", "Al", "Al", "Al", "Al", "Al", "Al", "Al", "Al", "Al", "Al", "Al", "Al", "Al", "Al", "Al", "Al", "Al", "Al", "Al", "Al", "Al", "Al", "Al", "Al", "Al", "Al", "Al", "Al", "Al", "Al", "Al"], "cartesian_positions_angstrom": [[7.315, 3.657, -15.686], [1.436, 3.657, -15.686], [7.321, 0.713, -15.682], [1.43, 0.714, -15.681], [4.376, 0.702, -15.683], [4.375, 3.664, -15.668], [7.324, 6.553, -15.688], [1.428, 6.553, -15.687], [4.376, 6.548, -15.609], [5.933, 2.189, -13.896], [2.816, 2.189, -13.895], [8.744, 2.192, -13.743], [8.746, 5.037, -13.731], [8.745, 8.057, -13.744], [5.864, 5.106, -13.744], [2.888, 5.107, -13.744], [2.888, 8.006, -13.757], [5.864, 8.005, -13.759], [4.374, 3.549, -12.051], [4.376, 0.822, -12.055], [1.46, 6.562, -11.846], [7.287, 6.561, -11.846], [7.198, 2.188, -11.522], [1.545, 2.187, -11.522], [6.624, 4.459, -10.091], [2.119, 4.459, -10.093], [2.129, 8.656, -10.091], [6.613, 8.656, -10.091], [4.37, 4.384, -8.552], [4.371, 8.729, -8.54], [8.742, 4.372, -8.433], [0.001, 0.005, -8.439], [4.37, 6.554, -6.973], [4.37, 2.188, -6.994], [0.0, 6.559, -6.916], [0.0, 2.186, -6.925], [6.555, 2.185, -5.408], [6.555, 6.555, -5.408], [2.185, 2.185, -5.408], [2.185, 6.555, -5.408], [6.555, 4.37, -3.863], [6.555, 0.0, -3.863], [2.185, 4.37, -3.863], [2.185, 0.0, -3.863], [0.0, 0.0, -2.318], [0.0, 4.37, -2.318], [4.37, 0.0, -2.318], [4.37, 4.37, -2.318], [0.0, 2.185, -0.772], [0.0, 6.555, -0.772], [4.37, 2.185, -0.772], [4.37, 6.555, -0.772], [2.185, 6.555, 0.772], [2.185, 2.185, 0.772], [6.555, 6.555, 0.772], [6.555, 2.185, 0.772], [2.185, 0.0, 2.318], [2.185, 4.37, 2.318], [6.555, 0.0, 2.318], [6.555, 4.37, 2.318], [4.37, 4.37, 3.863], [4.37, 0.0, 3.863], [0.0, 4.37, 3.863], [0.0, 0.0, 3.863], [4.37, 6.555, 5.408], [4.37, 2.185, 5.408], [0.0, 6.555, 5.408], [0.0, 2.185, 5.408], [6.556, 2.148, 6.948], [6.556, 6.583, 6.946], [2.185, 2.159, 6.962], [2.185, 6.574, 6.962], [6.557, 4.366, 8.4], [2.187, 4.365, 8.45], [6.557, -0.007, 8.558], [2.187, 8.735, 8.57], [4.399, 4.36, 9.941], [8.716, 4.36, 9.94], [4.378, 8.731, 10.141], [8.736, 8.731, 10.14], [4.434, 6.45, 11.596], [4.436, 2.268, 11.595], [8.684, 2.268, 11.594], [8.685, 6.45, 11.597], [2.19, 2.867, 12.968], [2.19, 5.868, 12.976], [6.563, 2.861, 13.272], [6.561, 5.894, 13.269], [7.986, 7.286, 15.204], [5.155, 7.288, 15.205], [7.984, 1.469, 15.22], [5.158, 1.468, 15.221], [8.021, 4.376, 15.211], [5.12, 4.376, 15.212], [2.199, 7.301, 15.2], [2.2, 1.468, 15.219], [2.199, 4.366, 15.23], [0.748, 5.865, 17.088], [0.753, 2.907, 17.104], [3.654, 5.865, 17.087], [3.649, 2.906, 17.104], [6.572, 0.002, 17.099], [3.652, -0.006, 17.079], [0.75, -0.006, 17.079], [6.572, 5.837, 17.118], [6.571, 2.926, 17.122], [5.125, 1.468, 19.017], [5.108, 7.279, 19.01], [5.124, 4.375, 19.01], [2.202, 1.443, 19.016], [2.202, 7.292, 19.033], [2.202, 4.384, 19.003], [8.02, 1.469, 19.016], [8.036, 7.279, 19.011], [8.021, 4.375, 19.011], [3.668, 0.004, 20.979], [3.672, 5.844, 20.972], [3.669, 2.921, 20.94], [0.738, 0.004, 20.98], [0.734, 5.844, 20.973], [0.736, 2.92, 20.941], [6.573, 0.012, 20.991], [6.573, 5.831, 20.977], [6.573, 2.924, 20.976], [2.203, 7.294, 22.916], [2.203, 4.374, 22.886], [2.203, 1.481, 22.883], [8.033, 7.295, 22.909], [8.031, 4.372, 22.906], [8.025, 1.483, 22.914], [5.113, 7.296, 22.909], [5.115, 4.372, 22.906], [5.12, 1.483, 22.913]]}}, {"contact_face": "(311)", "contact_strains_percent": [3.2, -6.7], "area_angstrom2": 38.2, "formula": "Al42Sb16", "electron_barrier_eV": 0.88, "hole_barrier_eV": 0.69, "interface_energy_J_per_m2": 1.11, "k_mesh": [4, 4, 1], "largest_force_eV_per_angstrom": 0.081, "relaxation_settled": true, "thickest_mixed_layer_angstrom": 0.0, "contact_atoms": 28, "contact_atoms_over_3.6_angstrom_from_the_semiconductors": 22, "structure_from_the_learned_potential": {"lattice_angstrom": [[4.37, 4.37, 0.0], [-4.37, 4.37, 0.0], [3.638, -0.358, 36.192]], "species": ["Al", "Al", "Al", "Al", "Al", "Al", "Al", "Al", "Sb", "Sb", "Al", "Al", "Sb", "Sb", "Al", "Al", "Sb", "Sb", "Al", "Al", "Sb", "Sb", "Al", "Al", "Sb", "Sb", "Al", "Al", "Sb", "Sb", "Al", "Al", "Sb", "Sb", "Al", "Al", "Sb", "Sb", "Al", "Al", "Al", "Al", "Al", "Al", "Al", "Al", "Al", "Al", "Al", "Al", "Al", "Al", "Al", "Al", "Al", "Al", "Al", "Al"], "cartesian_positions_angstrom": [[0.003, 1.52, -14.229], [1.503, 5.932, -14.072], [-1.495, 5.932, -14.072], [0.003, 3.947, -13.123], [2.987, 3.946, -12.911], [-2.985, 3.946, -12.92], [-1.405, 2.127, -11.607], [1.4, 2.126, -11.613], [-2.209, 4.354, -10.07], [2.208, 4.353, -10.067], [-0.002, 4.42, -8.532], [0.0, 8.704, -8.493], [0.001, 2.198, -6.997], [0.0, 6.554, -6.936], [-2.185, 2.185, -5.408], [2.185, 2.185, -5.408], [-2.185, 4.37, -3.863], [2.185, 4.37, -3.863], [0.0, 0.0, -2.318], [0.0, 4.37, -2.318], [0.0, 2.185, -0.772], [0.0, 6.555, -0.772], [2.185, 6.555, 0.772], [2.185, 2.185, 0.772], [-2.185, 4.37, 2.318], [2.185, 4.37, 2.318], [0.0, 0.0, 3.863], [0.0, 4.37, 3.863], [0.0, 2.185, 5.408], [0.0, 6.555, 5.408], [-2.186, 2.166, 6.951], [2.184, 2.192, 6.947], [-2.185, 4.366, 8.479], [2.186, 4.36, 8.526], [-0.026, 4.375, 10.047], [-4.345, 4.375, 10.046], [0.037, 6.561, 11.605], [-0.038, 2.19, 11.604], [-2.186, 6.579, 13.134], [2.184, 6.314, 13.301], [0.755, 4.284, 14.579], [3.615, 4.289, 14.583], [-2.181, 4.31, 14.59], [-0.696, 2.331, 15.806], [0.7, 6.698, 15.797], [2.187, 2.321, 15.849], [-0.734, 4.719, 17.073], [2.188, 4.72, 17.036], [-3.631, 4.711, 17.068], [0.727, 2.742, 18.291], [-0.724, 7.113, 18.299], [-2.183, 2.721, 18.262], [-2.182, 5.13, 19.532], [0.734, 5.139, 19.564], [3.641, 5.128, 19.555], [-0.732, 3.12, 20.756], [2.156, 3.157, 20.75], [0.763, 7.537, 20.75]]}, "structure_relaxed_in_r2scan": {"lattice_angstrom": [[4.37, 4.37, 0.0], [-4.37, 4.37, 0.0], [3.535, -0.357, 36.877]], "species": ["Al", "Al", "Al", "Al", "Al", "Al", "Al", "Al", "Sb", "Sb", "Al", "Al", "Sb", "Sb", "Al", "Al", "Sb", "Sb", "Al", "Al", "Sb", "Sb", "Al", "Al", "Sb", "Sb", "Al", "Al", "Sb", "Sb", "Al", "Al", "Sb", "Sb", "Al", "Al", "Sb", "Sb", "Al", "Al", "Al", "Al", "Al", "Al", "Al", "Al", "Al", "Al", "Al", "Al", "Al", "Al", "Al", "Al", "Al", "Al", "Al", "Al"], "cartesian_positions_angstrom": [[-0.015, 1.403, -14.438], [1.51, 5.935, -14.019], [-1.586, 5.894, -14.084], [-0.021, 3.847, -13.284], [3.006, 3.898, -12.902], [-3.007, 3.92, -12.834], [-1.404, 2.11, -11.578], [1.349, 2.12, -11.534], [-2.186, 4.363, -10.023], [2.213, 4.312, -10.044], [0.013, 4.416, -8.496], [0.011, 8.698, -8.468], [-0.004, 2.194, -6.978], [0.004, 6.55, -6.913], [-2.185, 2.185, -5.408], [2.185, 2.185, -5.408], [-2.185, 4.37, -3.863], [2.185, 4.37, -3.863], [0.0, 0.0, -2.318], [0.0, 4.37, -2.318], [0.0, 2.185, -0.772], [0.0, 6.555, -0.772], [2.185, 6.555, 0.772], [2.185, 2.185, 0.772], [-2.185, 4.37, 2.318], [2.185, 4.37, 2.318], [0.0, 0.0, 3.863], [0.0, 4.37, 3.863], [0.0, 2.185, 5.408], [0.0, 6.555, 5.408], [-2.181, 2.179, 6.946], [2.186, 2.197, 6.94], [-2.17, 4.38, 8.459], [2.205, 4.369, 8.498], [-0.001, 4.402, 10.004], [-4.327, 4.385, 10.017], [0.059, 6.573, 11.584], [-0.03, 2.219, 11.541], [-2.194, 6.51, 13.082], [2.224, 6.261, 13.235], [0.793, 4.252, 14.551], [3.622, 4.241, 14.455], [-2.264, 4.286, 14.573], [-0.748, 2.296, 15.7], [0.66, 6.659, 15.814], [2.196, 2.304, 15.819], [-0.781, 4.649, 17.214], [2.171, 4.702, 17.133], [-3.679, 4.685, 17.168], [0.697, 2.702, 18.516], [-0.751, 7.057, 18.527], [-2.26, 2.672, 18.573], [-2.22, 5.098, 19.857], [0.65, 5.074, 19.899], [3.592, 5.067, 19.858], [-0.833, 3.013, 21.305], [2.08, 3.094, 21.213], [0.658, 7.492, 21.2]]}}], "run_times": ["structure search with the learned potential PET-MAD, 3 runs (58 to 133 atoms): 324 to 554 s each on 16 vCPUs (AMD EPYC).", "r²SCAN relaxation in our DFT code, 3 runs (58 to 133 atoms): 41 to 75 s each on 16 vCPUs (AMD EPYC).", "r²SCAN single point in our DFT code (63 atoms): 55 s on 16 vCPUs (AMD EPYC).", "r²SCAN single point in our DFT code, 2 runs (58 to 133 atoms): 33 to 111 s each on 16 vCPUs (AMD EPYC)."]}